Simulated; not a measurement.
{"formula": "RbAgBiCl6", "space_group": "C2", "property": "electric field gradients and quadrupole couplings", "method": {"name": "r²SCAN+rVV10", "program": "dft", "known_error": "In our tests on 74 crystals, none a known magnet or with a U, 83 quadrupole couplings lay typically 10% from the measured ones, but small ones can be far off, and in four salts with nearly degenerate d orbitals Fe's Mössbauer splittings were mostly 1.6 to 3 times too large."}, "notes": ["The gradients are for atoms at rest. Vzz is the tensor's principal value of largest size. A coupling is the size of eQVzz/h, for the isotope's tabulated quadrupole moment Q (Stone, IAEA, INDC(NDS)-0833, 2021, and for Bi arXiv:2503.19488). A site's number counts its element's sites in the structure's order. The gradients are calculated with harder PAW data than usual, which can change the gradients at elements other than Bi by about a tenth.", "Spin–orbit coupling is left out, which can move the gradients at and beside Bi. In our tests it moved some heavy elements' by next to nothing, and Bi's in Bi₂Se₃ by over half.", "The gradients are those of the magnetic state, whose order, uneven filling of the orbitals or slight distortion can give a site a gradient or an asymmetry that the structure's symmetry forbids. Where it makes a site's atoms differ, the largest is given. An NQR line leaves out the hyperfine field of that order, which would split it.", "The remaining notes are on the crystal's structure and ground state.", "Without a U, the gap in r²SCAN+rVV10 of a compound with moments on an open d shell can be several times too narrow.", "r²SCAN+rVV10 can choose the wrong magnetic order, or give one to a crystal that really has none."], "caution": "Some of these results are doubtful; see the notes after them.", "values": {"sites": {"Rb": {"Vzz_1e21_V_per_m2": -0.8, "asymmetry": 0.33, "isotope": "87Rb", "quadrupole_coupling_size_MHz": 2.57, "highest_NQR_line_MHz": 1.31}, "Ag": {"Vzz_1e21_V_per_m2": -8.07, "asymmetry": 0.02}, "Bi": {"Vzz_1e21_V_per_m2": 15.6, "asymmetry": 0.38, "Vzz_axis": "towards a neighbouring Cl", "isotope": "209Bi", "quadrupole_coupling_size_MHz": 159, "highest_NQR_line_MHz": 26.2}, "Cl1": {"Vzz_1e21_V_per_m2": 11.7, "asymmetry": 0.81, "isotope": "35Cl", "quadrupole_coupling_size_MHz": 23.2, "highest_NQR_line_MHz": 12.8}, "Cl2": {"Vzz_1e21_V_per_m2": 10.7, "asymmetry": 0.19, "isotope": "35Cl", "quadrupole_coupling_size_MHz": 21.2, "highest_NQR_line_MHz": 10.7}, "Cl3": {"Vzz_1e21_V_per_m2": -12.3, "asymmetry": 0.75, "isotope": "35Cl", "quadrupole_coupling_size_MHz": 24.2, "highest_NQR_line_MHz": 13.2}}}, "structure": {"cell": {"a": 7.15, "b": 11.685, "c": 6.902, "beta": 93.79}, "sites": [["Rb", "2a", 0, 0, 0], ["Ag", "2b", 0, 0.3215, 0.5], ["Bi", "2b", 0, 0.6617, 0.5], ["Cl", "4c", 0.1187, 0.4707, 0.7277], ["Cl", "4c", 0.1781, 0.7988, 0.7471], ["Cl", "4c", 0.1781, 0.1742, 0.696]], "relaxed_in": "r²SCAN+rVV10", "starting_structure": "a calculated one from the Alexandria database"}, "ground_state": {"method": "r²SCAN+rVV10", "program": "dft", "energy_above_hull_meV_per_atom": 66, "magnetic_order": "antiferromagnetic", "kind_of_order_is_decided_in_this_method": false}, "notes_on_the_results": {"notes": ["By Löwdin's projections, Bi's p orbital along the axis of Vzz holds 0.58 electrons, and the two across it 0.61 each on average. These counts move charge from anions to cations, so they compare only between sites with like neighbours, and to about 0.03 electron. In our tests an imbalance of under 0.2 electron followed the gradient poorly.", "Where the asymmetry is near 1, Vzz's sign and axis say little.", "The remaining notes are on the crystal's structure and ground state.", "The magnetic order is undecided, since the lowest states are too close to rank with confidence.", "The gap depends on the order: in r²SCAN+rVV10 and on the same k-points, another state, with a net moment of 1.0 μB per formula unit, has a gap that is 0.11 eV narrower."]}, "run_times": {"this_property": ["r²SCAN+rVV10 single point with electric field gradients (18 atoms, 80 k-points, spin-polarised, 800 eV cutoff): 3.8 min on 16 vCPUs (Intel Xeon).", "r²SCAN+rVV10 single point (18 atoms, 80 k-points, spin-polarised): 52 s on 16 vCPUs (Intel Xeon).", "Together these used 75 vCPU-minutes."]}}